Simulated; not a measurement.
{"formula": "V12IrPt3", "space_group": "Pmmm", "property": "relaxed structure and formation energy", "method": {"name": "r²SCAN", "program": "our DFT code", "known_error": "On magnetic metals in our tests, it missed measured formation enthalpies by 0.08 eV per atom and volumes by 2% on average. Its competing phases and elements may have used any of our builds. Put on one zero, their energies agreed within 0.13 meV per atom in nine of ten, but about one magnetic run in fifty ended in another state."}, "notes": ["A learned potential took the relaxation's first steps, and DFT finished it. No distortion of lower symmetry was looked for, except any that an order of spins or orbitals brings, so the crystal may be unstable against one.", "The values with spin–orbit coupling rest on a further run, with no atom moved and the spins started along c. All the others leave it out. In our tests on six compounds, our DFT code and VASP differed by 0.01 eV per atom on average in the coupling's effect on the formation energy.", "The hull is built from a list of measured and predicted phases of these elements, in the same method. Most of those were relaxed by a learned potential and then loosely by DFT, which in a few left the potential's cell as it was.", "In our tests the cohesive energies of 22 transition metals missed by 0.4 eV per atom on average, and a compound carries its elements' errors in proportion.", "The states at the Fermi level are averaged over about 0.1 eV.", "A label such as V1 counts that element's sites, in the structure's order.", "The formation energy is relative to bcc V, fcc Ir and fcc Pt.", "Our list of phases has no other structure of this formula, so none was compared.", "r²SCAN can give a metal moments that are too large, or that the real one lacks, and can choose the wrong order."], "structure": {"cell": {"a": 4.782, "b": 4.779, "c": 9.563}, "sites": [["V", "2i", 0.252, 0, 0], ["V", "2j", 0.2493, 0, 0.5], ["V", "2r", 0, 0.5, 0.1238], ["V", "2r", 0, 0.5, 0.3739], ["V", "4v", 0.5, 0.2525, 0.2478], ["Ir", "1f", 0.5, 0.5, 0], ["Pt", "1h", 0.5, 0.5, 0.5], ["Pt", "2q", 0, 0, 0.249]], "relaxed_in": "r²SCAN", "before_relaxation": {"source": "a guess, made by putting other elements into another crystal's structure, and relaxing or resizing it with learned potentials", "space_group": "Pmmm", "cell": {"a": 4.78, "b": 4.782, "c": 9.566}, "sites": [["V", "2i", 0.2519, 0, 0], ["V", "2j", 0.2501, 0, 0.5], ["V", "2r", 0, 0.5, 0.1243], ["V", "2r", 0, 0.5, 0.3752], ["V", "4v", 0.5, 0.2511, 0.2478], ["Ir", "1f", 0.5, 0.5, 0], ["Pt", "1h", 0.5, 0.5, 0.5], ["Pt", "2q", 0, 0, 0.2499]]}}, "values": {"formation_energy_eV_per_atom": -0.506, "energy_above_hull_meV_per_atom": 3, "cohesive_energy_eV_per_atom": 5.52, "band_gap_eV": 0.0, "states_at_fermi_level_per_eV_per_atom": 1.06, "unenhanced_sommerfeld_coefficient_mJ_per_K2_per_mol_of_atoms": 2.49, "density_g_per_cm3": 10.55, "volume_Å3_per_atom": 13.66, "magnetic_order": "antiferromagnetic", "kind_of_order_is_decided_in_this_method": true, "net_moment_μB_per_formula_unit": 0.0, "formation_energy_with_spin_orbit_eV_per_atom": -0.517, "band_gap_with_spin_orbit_eV": 0.0, "states_at_fermi_level_with_spin_orbit_per_eV_per_atom": 1.07, "dimensions_of_bonding": 3, "is_polar": false, "nearest_neighbours_Å": {"V–V": 2.37, "V–Ir": 2.65, "V–Pt": 2.67}, "neighbours": {"V1 and V3": "10 V (2 at 2.37 to 2.41 and 8 at 2.91 to 2.93 Å), 2 Ir at 2.67 Å and 2 Pt at 2.67 Å", "V2 and V4": "10 V (2 at 2.38 to 2.41 and 8 at 2.93 to 2.95 Å) and 4 Pt at 2.67 to 2.68 Å", "V5": "10 V (2 at 2.37 to 2.41 and 8 at 2.91 to 2.95 Å), 1 Ir at 2.65 Å and 3 Pt (2 at 2.68 and 1 at 2.69 Å)", "Ir": "12 V (4 at 2.65 and 8 at 2.67 Å) [icosahedron]", "Pt1 and Pt2": "12 V at 2.67 to 2.69 Å [icosahedron]"}, "lowest_mixture_of_other_formulas": [{"formula": "V3Pt", "space_group": "Pm-3n", "share_of_atoms": 0.75, "formation_energy_eV_per_atom": -0.492, "structure_is_from": "the Materials Project"}, {"formula": "V3Ir", "space_group": "Pm-3n", "share_of_atoms": 0.25, "formation_energy_eV_per_atom": -0.563, "structure_is_from": "the Materials Project"}], "energy_above_that_mixture_meV_per_atom": 3}, "notes_on_the_results": {"notes": ["The relaxed crystal is itself among the listed phases, one built by analogy with a form of V₁₂IrGa₃."]}, "run_times": {"relaxation_and_ground_state": ["The learned potential PET-OMat, first guess at the structure, which DFT may not use (16 atoms): 9 s on 4 vCPUs (AMD EPYC).", "Our DFT code, r²SCAN single point, 3 runs (16 atoms): from 17 s (144 k-points, light settings) to 30 s (48 k-points, spin-polarised) on 4 vCPUs, summing to 70 s.", "Our DFT code, r²SCAN single point, 13 runs: from 11 s to 74 s (both of those: 16 atoms, 144 k-points, spin-polarised, light settings) on 16 vCPUs, summing to 5.3 min.", "Our DFT code, r²SCAN relaxation, 3 runs (16 atoms, 180 k-points, 5 steps): from 16 s to 54 s (spin-polarised) on 16 vCPUs (AMD EPYC), summing to 89 s.", "Our DFT code, r²SCAN single point with band energies (16 atoms, 448 k-points, bands at 195 k-points, spin-polarised): 1.9 min on 16 vCPUs (AMD EPYC).", "Our DFT code, r²SCAN single point with density of states (16 atoms, 108 k-points, 864-point k-mesh for the density of states, spin-polarised): 47 s on 16 vCPUs (AMD EPYC).", "Our DFT code, r²SCAN+SOC single point with density of states (16 atoms, 108 k-points, 864-point k-mesh for the density of states): 3.5 min on 16 vCPUs (AMD EPYC).", "Together these used 3.5 vCPU-hours."]}}